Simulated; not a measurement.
{"formula": "AgHg2BS4", "space_group": "Pmn2_1", "property": "electric field gradients and quadrupole couplings", "method": {"name": "r²SCAN", "program": "dft", "known_error": "These runs use's own PAW data, which differ from the ground state's."}, "notes": ["The gradients are for atoms at rest. Vzz is the tensor's principal value of largest size. A coupling is the size of eQVzz/h, for the isotope's tabulated quadrupole moment Q (Stone, IAEA, INDC(NDS)-0833, 2021). A site's number counts its element's sites in the structure's order.", "Spin–orbit coupling is left out, which can move the gradients at and beside Hg. In our tests it moved some heavy elements' by next to nothing, and Bi's in Bi₂Se₃ by over half.", "We haven't compared a gradient at Hg with measurement, so the known error doesn't cover it.", "The remaining notes are on the crystal's structure and ground state.", "r²SCAN puts Cu's and Ag's filled d levels too high, so such a compound's gap is typically 0.6 to 1.1 eV too narrow, and can close."], "caution": "Some of these results are doubtful; see the notes after them.", "values": {"sites": {"Ag": {"Vzz_1e21_V_per_m2": 3.99, "asymmetry": 0.32}, "Hg": {"Vzz_1e21_V_per_m2": -14.6, "asymmetry": 1.0, "isotope": "201Hg", "quadrupole_coupling_size_MHz": 136, "highest_NQR_line_MHz": 78.7}, "B": {"Vzz_1e21_V_per_m2": -0.065, "asymmetry": 0.97, "isotope": "11B", "quadrupole_coupling_size_MHz": 0.064, "highest_NQR_line_MHz": 0.037}, "S1": {"Vzz_1e21_V_per_m2": 7.48, "asymmetry": 0.51, "isotope": "33S", "quadrupole_coupling_size_MHz": 12.6, "highest_NQR_line_MHz": 6.54}, "S2": {"Vzz_1e21_V_per_m2": 10.6, "asymmetry": 0.85, "isotope": "33S", "quadrupole_coupling_size_MHz": 17.7, "highest_NQR_line_MHz": 9.87}, "S3": {"Vzz_1e21_V_per_m2": -8.6, "asymmetry": 0.77, "isotope": "33S", "quadrupole_coupling_size_MHz": 14.4, "highest_NQR_line_MHz": 7.89}}}, "structure": {"cell": {"a": 7.796, "b": 6.621, "c": 6.456}, "sites": [["Ag", "2a", 0, 0.148, 0], ["Hg", "4b", 0.2432, 0.2992, 0.4694], ["B", "2a", 0, 0.8108, 0.4944], ["S", "2a", 0, 0.0816, 0.6084], ["S", "2a", 0, 0.8099, 0.1947], ["S", "4b", 0.2088, 0.6784, 0.5848]], "relaxed_in": "r²SCAN", "starting_structure": "a calculated one from the Alexandria database"}, "ground_state": {"method": "r²SCAN", "program": "dft", "energy_above_hull_meV_per_atom": 29, "magnetic_order": "none"}, "notes_on_the_results": {"notes": ["Where the asymmetry is near 1, Vzz's sign and axis say little."]}, "run_times": {"this_property": ["r²SCAN single point with electric field gradients (16 atoms, 120 k-points): 59 s on 4 vCPUs (Intel Xeon)."]}}